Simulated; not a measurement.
{"formula": "NaLiCoO3", "space_group": "C2/c", "property": "relaxed structure and formation energy", "method": {"name": "r²SCAN+U (U = 2.3 eV on Co)", "program": "dft", "known_error": "On oxides and halides with a U in our tests, it missed measured formation enthalpies by 0.03 eV per atom and volumes by 1% on average. Its competing phases and elements may have used any of our builds. Put on one zero, their energies agreed within 0.13 meV per atom in nine of ten, but about one magnetic run in fifty ended in another state."}, "notes": ["A learned potential took the relaxation's first steps, and DFT finished it. No distortion of lower symmetry was looked for, except any that an order of spins or orbitals brings, so the crystal may be unstable against one.", "The hull is built from a list of measured and predicted phases of these elements, in the same method. Most of those were relaxed by a learned potential and then loosely by DFT, which in a few left the potential's cell as it was.", "The energies of the metals with a U, and of O₂, F₂ and Cl₂, each have a shift that is fitted to measured formation enthalpies.", "A label such as O1 counts that element's sites, in the structure's order.", "The formation energy is relative to bcc Na, bcc Li, Co's fitted energy and O₂'s fitted energy.", "Our list of phases has no other structure of this formula, so none was compared.", "In our tests on oxides, the gap in r²SCAN with a U missed measured ones by 0.5 eV on average, and was about as often too wide as too narrow.", "r²SCAN+U can choose the wrong magnetic order, or give one to a crystal that really has none."], "caution": "Some of these results are doubtful; see the notes after them.", "values": {"formation_energy_eV_per_atom": -1.499, "energy_above_hull_meV_per_atom": 68, "band_gap_eV": 0.98, "gap_is_direct": false, "least_direct_gap_eV": 1.04, "density_g_per_cm3": 3.66, "volume_Å3_per_atom": 10.34, "magnetic_order": "antiferromagnetic", "kind_of_order_is_decided_in_this_method": true, "net_moment_μB_per_formula_unit": 0.0, "dimensions_of_bonding": 3, "is_polar": false, "nearest_neighbours_Å": {"Co–O": 1.71, "Li–O": 1.94, "Na–O": 2.51}, "neighbours": {"Na": "8 O at 2.51 to 2.60 Å [NaO₈ cube]", "Li": "5 O (1 at 1.94, 2 at 1.99 and 2 at 2.07 Å) [LiO₅ trigonal bipyramid]", "Co": "5 O (1 at 1.71, 2 at 1.86 and 2 at 1.91 Å) [CoO₅ trigonal bipyramid]", "O1": "1 Co at 1.71 Å, 1 Li at 1.94 Å and 4 Na (2 at 2.51 and 2 at 2.54 Å)", "O2": "2 Co at 1.86 and 1.91 Å, 2 Li at 1.99 and 2.07 Å and 2 Na at 2.58 and 2.60 Å"}, "shortest_distances_of_other_pairs_Å": {"Co–Co": 2.83, "Li–Li": 2.85, "Li–Co": 2.87, "Na–Li": 3.07, "Na–Co": 3.11, "Na–Na": 3.18}, "lowest_mixture_of_other_formulas": [{"formula": "NaCoO2", "space_group": "R-3m", "share_of_atoms": 0.444, "formation_energy_eV_per_atom": -1.532, "structure_is_from": "the Materials Project"}, {"formula": "Li2CoO3", "space_group": "C2/m", "share_of_atoms": 0.333, "formation_energy_eV_per_atom": -1.682, "structure_is_from": "the Materials Project"}, {"formula": "NaLiO2", "space_group": "P6_3/mmc", "share_of_atoms": 0.222, "formation_energy_eV_per_atom": -1.466, "structure_is_from": "our own calculations"}], "energy_above_that_mixture_meV_per_atom": 68}, "structure": {"cell": {"a": 5.07, "b": 9.99, "c": 5.005, "beta": 101.82}, "sites": [["Na", "4e", 0, 0.2455, 0.25], ["Li", "4e", 0, 0.9319, 0.25], ["Co", "4e", 0, 0.5659, 0.25], ["O", "4e", 0, 0.7375, 0.25], ["O", "8f", 0.2307, 0.454, 0.5075]], "relaxed_in": "r²SCAN+U (U = 2.3 eV on Co)", "before_relaxation": {"source": "a calculated one from the Alexandria database", "space_group": "C2/c", "cell": {"a": 5.156, "b": 10.143, "c": 5.076, "beta": 101.04}, "sites": [["Na", "4e", 0, 0.2465, 0.25], ["Li", "4e", 0, 0.931, 0.25], ["Co", "4e", 0, 0.5648, 0.25], ["O", "4e", 0, 0.7354, 0.25], ["O", "8f", 0.2294, 0.4567, 0.5075]]}}, "notes_on_the_results": {"notes": ["Through its 8 O, Na shares faces with 2 Na, edges with 2 Na, 5 Li and 5 Co, and corners with 4 Na, 2 Li and 2 Co. Through its 5 O, Li shares edges with 5 Na, 2 Li and 2 Co, and corners with 2 Na and 5 Co. Through its 5 O, Co shares edges with 5 Na, 2 Li and 2 Co, and corners with 2 Na and 5 Li.", "The relaxed crystal is itself among the listed phases, one from Alexandria.", "Occupations of the d shells' natural orbitals, out of 1 for each spin, with U = 2.3 eV on Co: Co, majority 1.00 × 2, 0.99 × 2, 0.66 and minority 1.00, 0.45, 0.38, 0.29, 0.26.", "The electrons with a U may settle in several states, and this is the lowest that a search found in this cell.", "The band gap is indirect, from a point near k = (0.36, 1, −0.37) to a point near k = (0.4, 0, −0.41). The least direct gap lies at the zone-boundary point k = (0.5, 0.5, −0.5). Here k is in the reciprocal axes of the conventional cell."]}, "run_times": {"relaxation_and_ground_state": ["The learned potential PET-OMat, first guess at the structure, which DFT may not use (12 atoms): 13 s on 4 vCPUs (Intel Xeon).", "r²SCAN+U single point, 11 runs (12 atoms): from 8 s (36 k-points, spin-polarised, light settings) to 59 s (192 k-points, spin-polarised, light settings) on 4 vCPUs (Intel Xeon), summing to 5.7 min.", "r²SCAN+U single point, 11 runs (spin-polarised): from 12 s (24 atoms, 80 k-points, light settings) to 29 s (12 atoms, 288 k-points) on 16 vCPUs (Intel Xeon), summing to 3.8 min.", "r²SCAN+U search for the lowest filling of the orbitals, 2 runs (12 atoms, 3×3×3 k-mesh, spin-polarised, light settings): 16 to 75 s each on 4 vCPUs (Intel Xeon).", "r²SCAN+U relaxation, 7 runs: from 16 s (12 atoms, 90 k-points, spin-polarised, 6 steps) to 55 s (24 atoms, 80 k-points, spin-polarised, 8 steps) on 16 vCPUs (Intel Xeon), summing to 3.0 min.", "r²SCAN+U single point with band energies, 3 runs (12 atoms, 288 k-points, spin-polarised): from 22 s (bands at 44 k-points) to 52 s (bands at 308 k-points) on 16 vCPUs (Intel Xeon), summing to 96 s.", "Together these used 2.8 vCPU-hours."]}}